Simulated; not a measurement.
{"formula": "NaSrAs", "space_group": "P-62m", "property": "Bader charges", "method": {"name": "r²SCAN+rVV10, with Bader's analysis of the density", "program": "our DFT code", "known_error": "In our tests on over 100 crystals, our DFT code's and VASP's mean charges of an element differed by 0.01 e in the median, and by about 0.3 e at most, in perchlorates, where our DFT code's match a calculation with all the electrons."}, "notes": ["A Bader charge is not an oxidation state: in a salt it's usually smaller, and in an alloy it also counts how the atoms share the space.", "Our own script averages the atoms' charges, and gives any maximum of the density on a bond between two like atoms of a non-metal or metalloid to those atoms.", "The remaining notes are on the crystal's structure and ground state.", "The gap in r²SCAN+rVV10 is typically 20 to 30% too narrow, by our tests."], "values": {"mean_charges_e": {"Na": 0.77, "Sr": 1.37, "As": -2.14}, "mean_basin_volumes_Å3": {"Na": 10.0, "Sr": 21.9, "As": 48.2}}, "structure": {"cell": {"a": 7.79, "c": 4.57}, "sites": [["Na", "3f", 0.2416, 0, 0], ["Sr", "3g", 0.5842, 0, 0.5], ["As", "1b", 0, 0, 0.5], ["As", "2c", "1/3", "2/3", 0]], "relaxed_in": "r²SCAN+rVV10", "starting_structure": "a measured one from the Crystallography Open Database"}, "ground_state": {"method": "r²SCAN+rVV10", "program": "our DFT code", "energy_above_hull_meV_per_atom": 0, "magnetic_order": "none"}, "run_times": {"this_property": ["Our DFT code, r²SCAN+rVV10 single point with Bader charges (9 atoms, 200 k-points): 23 s on 4 vCPUs (AMD EPYC)."]}}